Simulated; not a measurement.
{"formula": "TmZn", "space_group": "Pm-3m", "property": "the elastic constants, and the bulk, shear and Young's moduli", "method": {"name": "small strains, starting from the crystal as relaxed in OFR2", "program": "VASP 6.6.1", "run_in": "OFR2", "as_run": ["VASP strained the relaxed crystal, in OFR2."], "in_general": "The cell is strained slightly along each independent direction, its atoms are relaxed, and the elastic constants are read from the stresses, in the ground state's own method and magnetic order. The moduli are Hill's means for a dense polycrystal at 0 K. They say how a perfect crystal gives at first, and nothing of when it yields or breaks. Our DFT code, VASP or ABINIT gives the forces and stresses, and our own scripts fit the constants to them. Outside our DFT code they also relax the atoms, and they correct VASP's stress for its cutoff.", "caveats": ["Our PAW files hold the 4f electrons of Tm in the core, as those of a trivalent ion, so its 4f moments and levels are left out unless a method treats that shell by name."]}, "notes": ["VASP strained the relaxed crystal, in OFR2."], "structure": {"cell": {"a": 3.461}, "sites": [["Tm", "1a", 0, 0, 0], ["Zn", "1b", 0.5, 0.5, 0.5]], "relaxed_in": "OFR2", "starting_structure": "a measured one from the Crystallography Open Database"}, "values": {"bulk_modulus_in_GPa": 76, "shear_modulus_in_GPa": 40, "Young's_modulus_in_GPa": 103}, "notes_on_the_results": {"notes": ["Elastic constants in GPa (atoms relaxed under strains of about 2%): C₁₁ = 110, C₁₂ = 58.3, C₄₄ = 54.3.", "A polycrystal, by Hill's mean: bulk modulus 75.7 GPa, shear modulus 40.5 GPa, Young's modulus 103 GPa, Poisson's ratio 0.27."]}, "run_times": {"this_calculation": ["The learned potential PET-OMat, finite-difference Hessian to precondition DFT's relaxation, 2 runs (2 atoms): 1 s each on 4 vCPUs (AMD EPYC).", "VASP, OFR2 relaxation in a fixed cell for the elastic constants, 2 runs (2 atoms, 24×24×24 k-mesh, 1 step): 2.3 to 2.5 min each on 32 vCPUs.", "Together these used 2.6 vCPU-hours."]}}